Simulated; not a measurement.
{"formula": "C6H12MgO14P2", "space_group": "P-1", "property": "large polarons", "method": {"name": "r²SCAN+rVV10, by Fröhlich's model and Feynman's solution of it, from the band masses, the Born charges and the vibrations at Γ, with the response to a field in r²SCAN", "program": "dft", "known_error": "In our tests on six simple semiconductors and halides, the electrons' coupling lay within 20% of the value that follows from measurements in five (listed by Devreese, arXiv:cond-mat/0004497) and was half of it in CuCl (whose measured phonon we took from memory), and holes, edges of d or f bands and compounds of Pb, Bi or Po weren't tested."}, "notes": ["Masses are in electron masses, at the polar phonons' energy from each band edge, and α is the Fröhlich coupling. The model leaves out short-range forces, which can trap a carrier whatever its α.", "Here k is in the reciprocal vectors of the cell that is given.", "The remaining notes are on the crystal's structure and ground state.", "The gap in r²SCAN+rVV10 is typically 20 to 30% too narrow, by our tests."], "caution": "Some of these results are doubtful; see the notes after them.", "structure": {"cell": {"a": 5.046, "b": 5.302, "c": 11.8, "alpha": 87.04, "beta": 88.69, "gamma": 86.47}, "sites": [["Mg", "1a", 0, 0, 0], ["H", "2i", 0.0604, 0.9954, 0.4005], ["H", "2i", 0.2127, 0.1545, 0.7996], ["H", "2i", 0.3022, 0.0626, 0.2839], ["H", "2i", 0.3783, 0.7563, 0.8361], ["H", "2i", 0.4515, 0.3053, 0.5551], ["H", "2i", 0.4408, 0.1263, 0.8883], ["C", "2i", -0.0195, 0.6417, 0.6744], ["C", "2i", 0.1358, 0.1261, 0.3364], ["C", "2i", 0.209, 0.5689, 0.5989], ["P", "2i", 0.2663, 0.4928, 0.1354], ["O", "2i", 0.0879, 0.5482, 0.2494], ["O", "2i", 0.1576, 0.2845, 0.0755], ["O", "2i", 0.2747, 0.7527, 0.0784], ["O", "2i", 0.2794, 0.0471, 0.8632], ["O", "2i", 0.2979, 0.3313, 0.6106], ["O", "2i", 0.3009, 0.7243, 0.5302], ["O", "2i", 0.4486, 0.5823, 0.8188]], "relaxed_in": "r²SCAN+rVV10", "starting_structure": "a measured one from the Crystallography Open Database"}, "values": {"electron_frohlich_coupling": null, "electron_polaron_binding_meV": null, "electron_polaron_mass_m_e": null, "hole_frohlich_coupling": 6.87, "hole_polaron_binding_meV": null, "hole_polaron_mass_m_e": null, "mean_longitudinal_polar_phonon_meV": 82}, "ground_state": {"method": "r²SCAN+rVV10", "program": "dft", "energy_above_hull_meV_per_atom": 132, "magnetic_order": "none"}, "notes_on_the_results": {"notes": ["ε∞ is 2.53 and ε₀ is 4.19, and 1/ε∞ − 1/ε₀, as a mean over directions, is 0.157. The longitudinal polar modes that screen most lie between 26 and 214 meV. One mean stands for them only roughly.", "Electrons, at the zone-boundary point k = (0.5, 0.5, 0): their bands are flat in some direction, so they have no mass, and the model doesn't apply.", "Holes, at the zone-boundary point k = (0.5, 0.5, 0.5): the conductivity mass is 7.9, and α uses ⟨√m⟩² = 9.7. Summed over the polar modes, α is 6.87, and with a mean phonon of 82 meV the length √(ħ/2mω) is 2.2 Å. The polaron is bound by 650 meV, and its mass is 250. With the band's anisotropy, the coupling is taken to add to the polaron's mass as α = 7.98 would in a round band. By direction and band, the masses run from about 4.8 to 34 or more, so one mass stands for them only roughly. The polaron's binding and mass count as no value, since so strongly coupled a carrier may well trap itself and hop, which a large polaron's model doesn't describe.", "The remaining notes are on the crystal's structure and ground state.", "Its volume ends 6% smaller than in the measured structure from which it began. The calculation leaves out thermal and zero-point expansion."]}, "run_times": {"this_property": ["r²SCAN+rVV10 finite-difference Γ-point phonons with their ground state (35 atoms, 32 k-points): 10 min on 16 vCPUs (Intel Xeon).", "r²SCAN DFPT permittivity and Born charges with their ground state (35 atoms, 32 k-points, further k-points of its own for the field's response): 10 s on 16 vCPUs (AMD EPYC).", "r²SCAN+rVV10 single point with band energies, 2 runs (35 atoms, 32 k-points, bands at 189 k-points): 21 to 22 s each on 16 vCPUs (Intel Xeon).", "Together these used 2.9 vCPU-hours."]}}